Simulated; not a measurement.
{"formula": "Mg2Cu3Al2", "space_group": "R-3m", "property": "Bader charges", "method": {"name": "r²SCAN, with Bader's analysis of the density", "program": "our DFT code", "known_error": "In our tests on over 100 crystals, our DFT code's and VASP's mean charges of an element differed by 0.01 e in the median, and by about 0.3 e at most, in perchlorates, where our DFT code's match a calculation with all the electrons."}, "notes": ["Sites are numbered by element in the order of the structure's list, and are given only where an element's atoms differ by 0.05 e or more.", "A Bader charge is not an oxidation state: in a salt it's usually smaller, and in an alloy it also counts how the atoms share the space.", "Our own script averages the atoms' charges, and gives any maximum of the density on a bond between two like atoms of a non-metal or metalloid to those atoms.", "Electrons between the atoms, as in an electride, count as an atom's unless the density has a maximum there."], "values": {"mean_charges_e": {"Mg": 1.49, "Cu": -1.82, "Al": 1.24}, "charges_of_unlike_sites_e": {"Cu1": -1.04, "Cu2": -2.21}, "mean_basin_volumes_Å3": {"Mg": 7.2, "Cu": 24.4, "Al": 10.6}}, "structure": {"cell": {"a": 4.173, "c": 21.614}, "sites": [["Mg", "6c", 0, 0, 0.1268], ["Cu", "3a", 0, 0, 0], ["Cu", "6c", 0, 0, 0.2594], ["Al", "6c", 0, 0, 0.3763]], "relaxed_in": "r²SCAN", "starting_structure": "a calculated one from the Alexandria database"}, "ground_state": {"method": "r²SCAN", "program": "our DFT code", "energy_above_hull_meV_per_atom": 75, "magnetic_order": "none"}, "run_times": {"this_property": ["Our DFT code, r²SCAN single point with Bader charges (7 atoms, 864 k-points): 19 s on 4 vCPUs (AMD EPYC)."]}}